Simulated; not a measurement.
{"series": "NH_Se in monolayer WSe₂", "what_changes": "the biaxial strain", "about": "These values are gathered from the members' own records, and the series may have further members that aren't given here. A pair of members is compared in the methods that have both. The methods disagree on it if two put it in opposite orders, each by more than any stated margin, and it's otherwise too close to tell if one is within that margin. Signs are counted likewise. A percentage is null where the mean size is within the margin. Agreement between methods doesn't show that they're right.", "quantities": [{"quantity": "the neutral defect's formation energy, with every element from its own phase, in eV", "methods_and_checks": ["Plane-wave DFT, of single defects or pairs in free-standing monolayers, in cells of 72 to 252 sites at Γ, with no spin–orbit coupling. Each charge's lowest shape and spin was searched for, and charged cells are corrected to a lone defect. HSE06, r²SCAN+rVV10 and rev-vdW-DF2 are relaxed on their own lattices. The screened hybrid, whose exact exchange follows the sheet's screening, is a single point on HSE06's structure. X_Y is X on a site of Y, v a vacancy, ad an adatom and i an interstitial. The levels missed their lab check, by about 15% of the gap against 12 that were measured on substrates, and ordered those no better than chance. HSE06's type of doping was right in 24 of 26 cases. No formation energy was checked against a measurement."], "members": [{"member": "-2%", "HSE06": -0.31, "r²SCAN+rVV10": -0.6, "rev-vdW-DF2": -0.57}, {"member": "0%", "HSE06": -0.05, "r²SCAN+rVV10": -0.33, "rev-vdW-DF2": -0.32}, {"member": "+2%", "HSE06": 0.21, "r²SCAN+rVV10": -0.07, "rev-vdW-DF2": -0.09}, {"member": "+4%", "HSE06": 0.45, "r²SCAN+rVV10": 0.18, "rev-vdW-DF2": 0.14}], "agreement": {"margin": 0.1, "all methods": {"on_each_member's_sign": {"agree": 2, "disagree": 0, "too_close_to_tell": 2}, "on_each_pair's_order": {"agree": 6, "disagree": 0}}, "r²SCAN+rVV10 against HSE06": {"on_each_member's_sign": {"agree": 2, "disagree": 0, "too_close_to_tell": 2}, "on_each_pair's_order": {"agree": 6, "disagree": 0}, "mean_difference": -0.28, "mean_absolute_difference_as_percent_of_the_mean_size": 109.8, "mean_absolute_difference_in_changes_between_members_as_percent_of_their_mean_size": 2.4}, "rev-vdW-DF2 against HSE06": {"on_each_member's_sign": {"agree": 2, "disagree": 0, "too_close_to_tell": 2}, "on_each_pair's_order": {"agree": 6, "disagree": 0}, "mean_difference": -0.285, "mean_absolute_difference_as_percent_of_the_mean_size": 111.8, "mean_absolute_difference_in_changes_between_members_as_percent_of_their_mean_size": 7.1}}}]}